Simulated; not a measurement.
{"formula": "InGeO3", "space_group": "C2/c", "property": "Bader charges", "method": {"name": "r²SCAN, with Bader's analysis of the density", "program": "our DFT code", "known_error": "In our tests on over 100 crystals, our DFT code's and VASP's mean charges of an element differed by 0.01 e in the median, and by about 0.3 e at most, in perchlorates, where our DFT code's match a calculation with all the electrons."}, "notes": ["Sites are numbered by element in the order of the structure's list, and are given only where an element's atoms differ by 0.05 e or more.", "A Bader charge is not an oxidation state: in a salt it's usually smaller, and in an alloy it also counts how the atoms share the space.", "Our own script averages the atoms' charges, and gives any maximum of the density on a bond between two like atoms of a non-metal or metalloid to those atoms.", "The remaining notes are on the crystal's structure and ground state.", "The gap of an oxide of Zn, Cd, In or tetravalent Sn in r²SCAN is often half the real one."], "values": {"mean_charges_e": {"In": 1.46, "Ge": 2.48, "O": -1.32}, "charges_of_unlike_sites_e": {"In1": 2.04, "In2": 0.89}, "mean_basin_volumes_Å3": {"In": 17.5, "Ge": 7.8, "O": 14.6}}, "structure": {"cell": {"a": 10.461, "b": 9.669, "c": 5.635, "beta": 104.34}, "sites": [["In", "4e", 0, 0.1067, 0.25], ["In", "4e", 0, 0.6884, 0.25], ["Ge", "8f", 0.2173, 0.4111, 0.3027], ["O", "8f", 0.1118, 0.0614, 0.6218], ["O", "8f", 0.1491, 0.491, 0.5289], ["O", "8f", 0.1563, 0.2464, 0.2383]], "relaxed_in": "r²SCAN", "starting_structure": "a calculated one from the Open Quantum Materials Database"}, "ground_state": {"method": "r²SCAN", "program": "our DFT code", "energy_above_hull_meV_per_atom": 134, "magnetic_order": "none"}, "run_times": {"this_property": ["Our DFT code, r²SCAN single point with Bader charges (20 atoms, 144 k-points): 15 s on 16 vCPUs (AMD EPYC)."]}}